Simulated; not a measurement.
{"material": "Fm-3m Pb(100) on Pnma Ni₂Si(001)", "family": "joints between two conductors", "design": {"substrate": "Ni2Si", "film": "Pb", "fit": 1}, "method": "One abrupt interface between two stoichiometric slabs in vacuum, at 0 K, with the film strained to the substrate. Indices are on the axes of each space group's standard setting. Each crystal was relaxed beforehand in r²SCAN+rVV10 in VASP. The learned potential PET-MAD ranked its faces and endings, and with D3 chose the arrangement, and but for magnetic metals and some other magnets set the film's thinning and inner displacements and each slab's far face, which DFT holds as they are. r²SCAN+rVV10 in our DFT code (PAW, 480 eV, dipole correction) relaxed up to 6 Å on each side of the interface, and the same atoms of each slab alone, for up to three pairs of endings. The values are those of the pair with the highest work of separation less the cost of its two cuts, which is the potential's less what the bare slabs gain in DFT.", "check_against_measurements": {"summary": "The works were compared with published values for 30 pairs. The 6 pairs of solid elements, whose values rest on estimated surface energies, were 0.27 J/m² off (root mean square), but the 24 of a metal on a carbide, nitride or boride, mostly measured as liquid drops and then raised by 28% (the median by which the solid metals' calculated surface energies exceed their liquids' measured surface tensions), were 1.3 J/m² too high on average, and their differences hardly beat predicting none (1.15 against 1.26 J/m²). The work functions of 41 faces, nearly all of elements, were 0.31 eV off, and 0.11 eV too low on average. Works between other compounds, and the distance, are unchecked. About a fifth of the library was added after this comparison: most of its magnets, ordered alloys and semimetals, every crystal of over 24 atoms, and those with Pr, Nd or a noble gas.", "properties": {"work of separation": {"bar": "missed, with an error in a change of 1.18 J/m², against a bar of 0.45 and 1.44 for predicting no change", "least_change_taken_as_resolved": "1.45 J/m²"}, "contact potential": {"bar": "missed, with an error in a change of 0.41 eV, against a bar of 0.30 and 0.82 for predicting no change", "least_change_taken_as_resolved": "0.45 eV"}}}, "warnings": ["Nothing tests how far the two crystals would react in time, or whether this interface could be grown. Other faces, endings or oxygen contents can give very different values."], "substrate": {"formula": "Ni2Si", "space_group": "Pnma", "lattice_lengths_A": [4.913, 3.698, 6.996], "face": "(001)", "cells_in_the_ending": 1, "outer_planes_before_relaxing": "Ni, Si at 0.6 Å, Ni at 1.0 Å, Ni at 1.9 Å", "on_the_relaxed_bare_face": "each element's outermost atom lies at a depth of 0.0 Å for Ni and 0.4 Å for Si", "bare_work_function_eV": 4.75}, "film": {"formula": "Pb", "space_group": "Fm-3m", "lattice_lengths_A": [4.963, 4.963, 4.963], "face": "(100)", "cells_in_the_ending": 1, "outer_planes_before_relaxing": "Pb, Pb at 2.5 Å", "note": "The lattice lengths are the unstrained crystal's, and the bare levels the strained film's.", "bare_work_function_eV": 3.82}, "fit": "6 cells of Pb(100) on 4 of Ni₂Si(001), with [001] along [100], in 72.7 Å² and 126 atoms; the film is strained by −0.6% and −1.0% in the plane and +1.6% along its normal", "values": {"work_of_separation_J_per_m2": 2.03, "shortest_distance_across_A": 2.55, "contact_potential_eV": -0.93}, "standard_errors": {}, "definitions": {"work_of_separation_J_per_m2": "The energy to part the interface into two relaxed slabs, with the film still strained.", "shortest_distance_across_A": "The shortest distance between an atom of the substrate and one of the film.", "contact_potential_eV": "The film's work function less the substrate's, on the bare faces that join."}, "search": ["the learned potential PET-MAD, with D3's dispersion, relaxed 30 placings of 3 pairs of endings, and has a work of separation of 2.13 J/m² for this one", "Ni₂Si ends, before relaxing and in one cell of its face, in Ni, Si at 0.6 Å, Ni at 1.0 Å, Ni at 1.9 Å"], "other_endings": ["in the same DFT with Ni₂Si ending in Ni, Si at 0.4 Å, Ni at 1.0 Å, Ni at 1.6 Å, which ranks 0.18 J/m² behind: contact potential −0.75 eV and work of separation 1.84 J/m², with a bare work function of 4.57 eV for Ni₂Si and Pb–Ni nearest across (its joined cell's furthest atom, of Pb, moved 0.62 Å)", "in the same DFT with Ni₂Si ending in Si, Ni at 0.4 Å, Ni at 1.2 Å, Si at 1.6 Å, which ranks 0.39 J/m² behind: contact potential −1.17 eV and work of separation 1.68 J/m², with a bare work function of 4.99 eV for Ni₂Si and Pb–Si nearest across (its joined cell's furthest atom, of Pb, moved 0.47 Å)"], "bonding": "shortest distance across 2.55 Å (Pb–Ni, the film's atom first); contacts within 1.17 times their covalent radii and 0.7 Å of both atoms' shortest: Pb–Ni 17.9 per nm² at 2.55–2.97 Å, Pb–Si 4.1 per nm² at 2.90–2.97 Å", "structure": {"cell_A": [[0.0, 4.913, 0.0], [-14.792, 0.0, 0.0], [0.0, 0.0, 38.4]], "symbols": "Ni Si Ni Ni Si Ni Ni Si Ni Ni Si Ni Ni Si Ni Ni Si Ni Ni Si Ni Ni Si Ni Ni Si Ni Ni Si Ni Ni Si Ni Ni Si Ni Ni Si Ni Ni Si Ni Ni Si Ni Ni Si Ni Ni Si Ni Ni Si Ni Ni Si Ni Ni Si Ni Ni Si Ni Ni Si Ni Ni Si Ni Ni Si Ni Ni Si Ni Ni Si Ni Ni Si Ni Ni Si Ni Ni Si Ni Ni Si Ni Ni Si Ni Ni Si Ni Pb Pb Pb Pb Pb Pb Pb Pb Pb Pb Pb Pb Pb Pb Pb Pb Pb Pb Pb Pb Pb Pb Pb Pb Pb Pb Pb Pb Pb Pb", "substrate_atoms": 96, "positions_from_the_learned_potential_A": [[-10.17, 4.71, 6.61], [-8.32, 0.96, 7.1], [-8.32, 3.28, 7.48], [-10.17, 1.69, 8.27], [-10.17, 3.92, 8.7], [-8.32, 0.26, 9.38], [-8.32, 2.71, 9.94], [-10.17, 1.48, 10.58], [-10.17, 4.1, 10.97], [-8.32, 0.84, 11.8], [-8.32, 3.48, 12.18], [-10.17, 2.25, 12.83], [-10.17, 4.7, 13.44], [-8.32, 1.03, 14.08], [-8.33, 3.31, 14.45], [-10.18, 1.65, 15.31], [-10.18, 3.95, 15.68], [-8.32, 0.24, 16.34], [-8.33, 2.69, 16.85], [-10.18, 1.48, 17.61], [-10.15, 4.13, 18.0], [-8.32, 0.8, 18.81], [-8.24, 3.31, 19.11], [-10.14, 2.32, 19.78], [-6.47, 4.71, 6.61], [-4.62, 0.96, 7.1], [-4.62, 3.28, 7.48], [-6.47, 1.69, 8.27], [-6.47, 3.92, 8.7], [-4.63, 0.26, 9.38], [-4.62, 2.71, 9.94], [-6.47, 1.48, 10.58], [-6.47, 4.1, 10.97], [-4.62, 0.84, 11.8], [-4.62, 3.48, 12.18], [-6.47, 2.25, 12.83], [-6.47, 4.7, 13.44], [-4.62, 1.03, 14.08], [-4.62, 3.3, 14.45], [-6.47, 1.64, 15.28], [-6.48, 3.93, 15.66], [-4.63, 0.23, 16.31], [-4.62, 2.69, 16.87], [-6.49, 1.46, 17.55], [-6.47, 4.12, 17.96], [-4.62, 0.79, 18.72], [-4.64, 3.45, 19.15], [-6.38, 2.2, 19.72], [-2.77, 4.71, 6.61], [-0.93, 0.96, 7.1], [-0.93, 3.28, 7.48], [-2.78, 1.69, 8.27], [-2.77, 3.92, 8.7], [-0.93, 0.26, 9.38], [-0.93, 2.71, 9.94], [-2.77, 1.48, 10.58], [-2.77, 4.1, 10.97], [-0.92, 0.84, 11.8], [-0.92, 3.48, 12.18], [-2.77, 2.25, 12.83], [-2.77, 4.7, 13.44], [-0.92, 1.03, 14.08], [-0.91, 3.31, 14.45], [-2.77, 1.65, 15.29], [-2.77, 3.94, 15.66], [-0.92, 0.24, 16.35], [-0.91, 2.7, 16.85], [-2.75, 1.46, 17.55], [-2.78, 4.13, 17.96], [-0.92, 0.83, 18.83], [-0.99, 3.36, 19.08], [-2.86, 2.25, 19.7], [-13.87, 4.71, 6.61], [-12.02, 0.96, 7.1], [-12.02, 3.28, 7.48], [-13.87, 1.69, 8.27], [-13.87, 3.92, 8.7], [-12.02, 0.26, 9.38], [-12.02, 2.71, 9.94], [-13.87, 1.48, 10.58], [-13.87, 4.1, 10.97], [-12.02, 0.84, 11.8], [-12.02, 3.48, 12.18], [-13.87, 2.25, 12.83], [-13.87, 4.7, 13.44], [-12.02, 1.03, 14.08], [-12.02, 3.31, 14.46], [-13.86, 1.64, 15.31], [-13.86, 3.95, 15.68], [-12.02, 0.26, 16.39], [-12.02, 2.71, 16.88], [-13.86, 1.5, 17.62], [-13.88, 4.14, 18.0], [-12.03, 0.85, 18.9], [-12.01, 3.41, 19.1], [-13.9, 2.35, 19.83], [-14.26, 0.11, 31.79], [-14.27, 2.57, 29.38], [-14.27, 0.12, 26.78], [-14.26, 2.54, 24.43], [-14.12, 4.89, 21.08], [-4.4, 0.11, 31.79], [-4.4, 2.57, 29.38], [-4.4, 0.12, 26.78], [-4.38, 2.6, 24.3], [-4.45, 0.59, 21.37], [-1.94, 2.57, 31.79], [-1.94, 0.12, 29.38], [-1.94, 2.57, 26.78], [-1.95, 0.08, 24.29], [-1.62, 2.48, 21.93], [-9.33, 0.11, 31.79], [-9.33, 2.57, 29.38], [-9.34, 0.12, 26.78], [-9.36, 2.54, 24.38], [-9.61, 0.0, 21.13], [-6.87, 2.57, 31.79], [-6.87, 0.12, 29.38], [-6.87, 2.57, 26.78], [-6.85, 0.18, 24.32], [-7.02, 2.74, 22.12], [-11.8, 2.57, 31.79], [-11.8, 0.12, 29.38], [-11.8, 2.57, 26.78], [-11.79, 0.04, 24.34], [-11.9, 2.35, 21.86]], "relaxed_positions_A": [[-10.17, 4.71, 6.61], [-8.32, 0.96, 7.1], [-8.32, 3.28, 7.48], [-10.17, 1.69, 8.27], [-10.17, 3.92, 8.7], [-8.32, 0.26, 9.38], [-8.32, 2.71, 9.94], [-10.17, 1.48, 10.58], [-10.17, 4.1, 10.97], [-8.32, 0.84, 11.8], [-8.32, 3.48, 12.18], [-10.17, 2.25, 12.83], [-10.17, 4.7, 13.44], [-8.32, 1.03, 14.08], [-8.32, 3.3, 14.45], [-10.17, 1.62, 15.31], [-10.17, 3.89, 15.7], [-8.31, 0.21, 16.31], [-8.33, 2.66, 16.89], [-10.17, 1.42, 17.6], [-10.14, 4.09, 17.99], [-8.32, 0.79, 18.81], [-8.23, 3.32, 19.15], [-10.13, 2.29, 19.77], [-6.47, 4.71, 6.61], [-4.62, 0.96, 7.1], [-4.62, 3.28, 7.48], [-6.47, 1.69, 8.27], [-6.47, 3.92, 8.7], [-4.63, 0.26, 9.38], [-4.62, 2.71, 9.94], [-6.47, 1.48, 10.58], [-6.47, 4.1, 10.97], [-4.62, 0.84, 11.8], [-4.62, 3.48, 12.18], [-6.47, 2.25, 12.83], [-6.47, 4.7, 13.44], [-4.62, 1.03, 14.08], [-4.62, 3.29, 14.45], [-6.48, 1.62, 15.29], [-6.47, 3.87, 15.68], [-4.62, 0.2, 16.28], [-4.62, 2.66, 16.91], [-6.48, 1.41, 17.55], [-6.47, 4.08, 17.97], [-4.62, 0.76, 18.72], [-4.63, 3.44, 19.17], [-6.36, 2.16, 19.72], [-2.77, 4.71, 6.61], [-0.93, 0.96, 7.1], [-0.93, 3.28, 7.48], [-2.78, 1.69, 8.27], [-2.77, 3.92, 8.7], [-0.93, 0.26, 9.38], [-0.93, 2.71, 9.94], [-2.77, 1.48, 10.58], [-2.77, 4.1, 10.97], [-0.92, 0.84, 11.8], [-0.92, 3.48, 12.18], [-2.77, 2.25, 12.83], [-2.77, 4.7, 13.44], [-0.92, 1.03, 14.08], [-0.92, 3.3, 14.45], [-2.77, 1.62, 15.29], [-2.77, 3.88, 15.68], [-0.92, 0.21, 16.32], [-0.91, 2.67, 16.9], [-2.75, 1.41, 17.56], [-2.78, 4.09, 17.97], [-0.91, 0.81, 18.83], [-0.99, 3.36, 19.13], [-2.87, 2.2, 19.71], [-13.87, 4.71, 6.61], [-12.02, 0.96, 7.1], [-12.02, 3.28, 7.48], [-13.87, 1.69, 8.27], [-13.87, 3.92, 8.7], [-12.02, 0.26, 9.38], [-12.02, 2.71, 9.94], [-13.87, 1.48, 10.58], [-13.87, 4.1, 10.97], [-12.02, 0.84, 11.8], [-12.02, 3.48, 12.18], [-13.87, 2.25, 12.83], [-13.87, 4.7, 13.44], [-12.02, 1.03, 14.08], [-12.02, 3.3, 14.46], [-13.86, 1.62, 15.31], [-13.86, 3.89, 15.7], [-12.02, 0.22, 16.34], [-12.01, 2.67, 16.91], [-13.86, 1.44, 17.61], [-13.88, 4.1, 18.0], [-12.02, 0.83, 18.88], [-12.01, 3.42, 19.11], [-13.88, 2.31, 19.8], [-14.28, 0.11, 31.75], [-14.28, 2.57, 29.34], [-14.28, 0.11, 26.74], [-14.26, 2.53, 24.4], [-14.15, 4.87, 21.09], [-4.42, 0.11, 31.75], [-4.42, 2.57, 29.34], [-4.42, 0.11, 26.74], [-4.42, 2.63, 24.31], [-4.49, 0.59, 21.39], [-1.95, 2.57, 31.75], [-1.95, 0.11, 29.34], [-1.96, 2.57, 26.74], [-1.98, 0.09, 24.35], [-1.7, 2.5, 21.98], [-9.35, 0.11, 31.75], [-9.35, 2.57, 29.34], [-9.35, 0.11, 26.74], [-9.4, 2.52, 24.37], [-9.66, -0.02, 21.12], [-6.88, 2.57, 31.75], [-6.89, 0.11, 29.34], [-6.89, 2.57, 26.74], [-6.86, 0.16, 24.36], [-7.07, 2.73, 22.11], [-11.81, 2.57, 31.75], [-11.82, 0.11, 29.34], [-11.82, 2.57, 26.74], [-11.8, 0.05, 24.41], [-11.92, 2.35, 21.85]], "largest_force_eV_per_A": 0.025}, "run_times": ["structure search with the learned potential PET-MAD and D3 (126 atoms): 200 s on 16 vCPUs (AMD EPYC).", "r²SCAN+rVV10 relaxation of a slab in our DFT code, 7 runs (30 to 126 atoms): 70 to 724 s each on 16 vCPUs (AMD EPYC, Intel Xeon).", "r²SCAN+rVV10 single point of a slab in our DFT code, 7 runs (30 to 126 atoms): 40 to 504 s each on 16 vCPUs (AMD EPYC, Intel Xeon)."]}